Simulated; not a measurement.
{"formula": "NiPd2Sn4", "space_group": "R-3m", "property": "Bader charges", "method": {"name": "r²SCAN, with Bader's analysis of the density", "program": "our DFT code", "known_error": "In our tests on over 100 crystals, our DFT code's and VASP's mean charges of an element differed by 0.01 e in the median, and by about 0.3 e at most, in perchlorates, where our DFT code's match a calculation with all the electrons."}, "notes": ["A Bader charge is not an oxidation state: in a salt it's usually smaller, and in an alloy it also counts how the atoms share the space.", "Our own script averages the atoms' charges, and gives any maximum of the density on a bond between two like atoms of a non-metal or metalloid to those atoms.", "Electrons between the atoms, as in an electride, count as an atom's unless the density has a maximum there.", "The values leave out spin–orbit coupling."], "values": {"mean_charges_e": {"Ni": -0.32, "Pd": -0.75, "Sn": 0.45}, "mean_basin_volumes_Å3": {"Ni": 14.3, "Pd": 20.2, "Sn": 21.7}}, "structure": {"cell": {"a": 4.21, "c": 27.664}, "sites": [["Ni", "3a", 0, 0, 0], ["Pd", "6c", 0, 0, 0.0938], ["Sn", "6c", 0, 0, 0.1995], ["Sn", "6c", 0, 0, 0.3739]], "relaxed_in": "r²SCAN", "starting_structure": "a calculated one from the Alexandria database"}, "ground_state": {"method": "r²SCAN", "program": "our DFT code", "energy_above_hull_meV_per_atom": 34, "magnetic_order": "none"}, "run_times": {"this_property": ["Our DFT code, r²SCAN single point with Bader charges (7 atoms, 722 k-points): 21 s on 4 vCPUs (AMD EPYC)."]}}